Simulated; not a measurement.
{"formula": "Sc2ZrCo5B2", "space_group": "P4/mbm", "property": "a calculation that gave no result", "of": {"calculation": "magnetocrystalline anisotropy", "settings": {"functional": "r2SCAN", "self-consistent": false}}, "method": {"name": "magnetocrystalline anisotropy, for the crystal as relaxed in r²SCAN", "program": "dft"}, "notes": ["The remaining notes are on the crystal's structure and ground state.", "r²SCAN puts the magnetic metals Cr, Fe and Co too low in energy beside many of their compounds, so one that has been made can seem unstable, most of all where that element is among its competing phases.", "r²SCAN can give a metal moments that are too large, or that the real one lacks, and can choose the wrong order."], "structure": {"cell": {"a": 8.931, "c": 3.032}, "sites": [["Sc", "4g", 0.1744, 0.6744, 0], ["Zr", "2a", 0, 0, 0], ["Co", "2c", 0, 0.5, 0.5], ["Co", "8j", 0.0699, 0.2307, 0.5], ["B", "4g", 0.3821, 0.8821, 0]], "relaxed_in": "r²SCAN", "starting_structure": "a calculated one from the Alexandria database"}, "ground_state": {"method": "r²SCAN", "program": "dft", "energy_above_hull_meV_per_atom": 66, "magnetic_order": "ferrimagnetic", "kind_of_order_is_decided_in_this_method": false}, "notes_on_the_results": {"notes": ["The anisotropy is not settled, since the spins' response to spin–orbit coupling comes out unstable. An unstable response may be the method's fault, or the calculated collinear order may be no minimum."]}, "run_times": {"this_calculation": ["r²SCAN single point with force-theorem magnetic anisotropy, stopped by an error, 3 runs (20 atoms, 162 k-points, spin-polarised): 1.7 to 3.4 min each on 16 vCPUs, summing to 7.1 min."]}}